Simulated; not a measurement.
{"material": "amorphous SiO₂/largely crystalline HfO₂ with an oxide layer of 50% Cs and 50% Gd", "family": "dipole layers between amorphous silica and largely crystalline hafnia", "design": {"dopant": "Gd", "codopant": "Cs", "share": 50}, "added_cations_1e14_per_cm2": {"Cs": 3.63, "Gd": 3.63}, "method": "Learned potentials made this structure. NEP89 quenched the two films, and PET-MAD relaxed them, and then, with every mass set to 25 u, melted the middle of the stack at 5000 K, held it at 3200 K for 4.5 ps, cooled it to 1400 K in 9 ps and then to 100 K, and relaxed it. r²SCAN in VASP at 420 eV (PAW, Γ point, dipole correction) then relaxed it for up to 12 steps, towards 0.12 eV/Å. Atoms tagged 0 stayed where the potentials put them, and those tagged 2 moved as one body. A threshold shift is the vacuum step of a blank, which is the same stack with a layer of HfO₂, less this stack's. The learned potential is poor for open 4f shells, so it melted Y in place of Gd, and only the DFT relaxation tells the two apart. There Gd is trivalent, with its 4f electrons held in the core, so their levels are left out of the gap. Our DFT code has no PAW file of Eu, Gd or Yb with 4f in the core, so VASP calculated these cells. The undoped ones are our DFT code's.", "check_against_measurements": "This method missed its check: for six elements, differences between mean shifts were 0.32 V off, where 0.25 was allowed and predicting no change gives 0.44. That supports a large change's direction, and not its size. The other quantities are unchecked. No measured shift was compared for Cs. Measured with Gd alone, in other stacks: about −0.35 V from a cap of unknown dose, though +0.11 V without the gate's silicon overlayer (Caraveo-Frescas et al., Applied Physics Letters, 2012).", "limits": "There is no silicon channel, gate metal or fixed charge, and the layer was put at the interface by hand. The potentials have no explicit long-range electrostatics. PET-MAD's energies favour large dipoles more than r²SCAN's do, so it probably exaggerates differences between layers. The slab's free faces can set its gap. The melt's height is fixed by an assumed volume for each oxide, which the added thickness mostly repeats.", "note": "This is one small glass. Its step scatters from glass to glass by 0.6 to 1.2 V, depending on the layer, so only the mean of many is a prediction. A state's shares are of its weight inside VASP's PAW spheres, and another division would give other shares.", "zero_of_the_shifts": "The blank only adds HfO₂ to HfO₂, which should shift nothing, yet its vacuum step lies 0.26 ± 0.05 V from that of the stack with no layer, for an unknown cause. So the zero of these shifts is unsure by about that much, and those from the blank were mostly more negative than the measured ones.", "threshold_shift_of_all_cells_V": {"mean": -1.103, "standard_error": 0.09, "cells": 126, "mean_from_the_stack_with_no_layer": -0.842}, "r2SCAN": {"vacuum_step_hafnia_less_silica_eV": 0.29, "slab_gap_eV": 4.055, "highest_filled_state_shares": {"Si": 0.0, "O": 0.9, "Hf": 0.1, "Gd": 0.0, "Cs": 0.0}, "lowest_empty_state_shares": {"Si": 0.0, "O": 0.18, "Hf": 0.81, "Gd": 0.01, "Cs": 0.0}, "threshold_shift_V": -0.686, "largest_force_left_eV_per_angstrom": 0.074, "dopants": {"Cs": {"effective_coordination_number": 8.23, "oxygen_bond_angstrom": 3.233, "share_of_its_oxygens_on_Si": 0.68, "share_of_its_oxygens_on_Hf": 0.41}, "Gd": {"effective_coordination_number": 4.83, "oxygen_bond_angstrom": 2.251, "share_of_its_oxygens_on_Si": 0.65, "share_of_its_oxygens_on_Hf": 0.41}}, "Si_O_Si_bridges": 41, "oxygens_on_one_Si": 14, "O_O_bonds": 0}, "structure_from_the_learned_potentials": {"cell_angstrom": [10.5, 10.5, 31.0], "elements": "Si O O Si Si Si Si O O Si Si O Si O O O O O O Si O O Si O O O O Si O Si O Si O O O O O O Si O O O Si O Si O Si Si O Si O Si Si O O Si O O O O O O O Si O Si O O O O O O O O O O Hf O O O O O O Hf Hf O Hf Hf Hf Hf O Hf O O Hf Hf Hf O O O O O O Hf Hf O O O O O O O Hf O O Hf O O O O O Hf O Hf O O O O O O O Hf O Hf O Hf Hf O O O Hf O Hf Hf Gd O Gd O Cs O Gd O Cs Cs O O O O Cs Gd", "tags": "1110011111001010100011011001101010001010101110000111001010011011011101011112112112111111121112112111212211211121221112212111221212211211211122111111111111111111", "positions_angstrom": [[1.592, 8.936, 12.665], [3.313, 3.027, 10.872], [4.362, 7.421, 10.432], [3.596, 3.694, 6.707], [5.059, 10.08, 8.527], [8.274, 2.38, 12.183], [7.278, 8.138, 15.587], [2.279, 9.07, 14.094], [1.452, 2.744, 12.916], [1.66, 6.067, 12.731], [6.963, 6.134, 8.294], [6.933, 4.547, 8.585], [0.131, 0.485, 11.166], [4.485, 0.013, 5.316], [7.059, 1.553, 12.776], [4.47, 0.942, 7.83], [0.312, 9.918, 12.388], [0.477, 1.61, 7.974], [4.698, 9.013, 7.379], [1.615, 8.083, 7.166], [6.26, 1.708, 18.057], [10.299, 5.9, 9.418], [4.222, 6.594, 6.66], [10.334, 4.013, 11.236], [7.787, 3.408, 10.991], [10.227, 4.294, 7.316], [6.672, 10.283, 8.693], [4.047, 8.847, 11.096], [5.545, 1.48, 15.468], [5.058, 1.201, 6.313], [9.395, 1.39, 11.586], [3.952, 9.093, 5.915], [10.079, 10.33, 9.798], [4.401, 7.62, 5.379], [2.312, 8.982, 5.956], [0.42, 6.954, 7.093], [0.607, 5.071, 13.525], [8.428, 6.353, 7.592], [4.411, 3.56, 9.816], [5.656, 6.439, 7.402], [1.567, 1.16, 10.926], [4.059, 3.789, 8.254], [2.564, 2.015, 11.904], [3.645, 1.286, 12.801], [7.144, 3.21, 9.504], [4.502, 2.638, 5.863], [7.608, 0.792, 7.794], [0.862, 3.185, 7.791], [8.03, 2.126, 8.666], [5.537, 6.384, 10.843], [2.448, 8.924, 11.315], [0.741, 4.861, 10.225], [9.959, 5.845, 7.832], [2.048, 3.235, 6.691], [4.948, 4.929, 10.481], [10.395, 0.1, 8.228], [6.78, 6.792, 9.782], [1.39, 3.783, 9.218], [3.802, 5.15, 6.058], [4.425, 9.954, 9.981], [0.783, 7.476, 12.811], [8.996, 0.065, 7.365], [9.201, 5.277, 18.318], [6.728, 1.921, 16.467], [0.916, 9.347, 7.966], [0.14, 3.703, 12.788], [5.686, 2.552, 9.8], [4.82, 9.054, 12.485], [6.688, 1.162, 6.478], [1.791, 5.654, 11.154], [2.917, 7.122, 7.574], [9.194, 3.187, 13.33], [3.633, 7.808, 22.101], [1.65, 3.287, 20.943], [8.03, 0.915, 16.337], [6.792, 0.378, 25.684], [8.503, 4.685, 20.155], [6.409, 1.717, 20.74], [8.721, 6.155, 24.044], [6.612, 8.471, 21.536], [4.589, 9.757, 19.506], [9.986, 4.114, 23.302], [7.158, 3.463, 16.146], [8.099, 1.533, 19.502], [8.968, 9.836, 17.066], [7.394, 6.48, 19.854], [2.75, 1.661, 20.243], [5.544, 6.225, 20.924], [0.193, 2.479, 22.247], [5.319, 5.955, 24.553], [9.129, 7.675, 21.876], [5.647, 2.477, 22.766], [1.082, 0.828, 21.366], [3.632, 9.546, 24.512], [5.822, 10.241, 20.865], [10.4, 6.054, 22.71], [7.658, 7.733, 23.337], [4.196, 2.667, 21.366], [9.194, 2.739, 20.814], [1.112, 8.666, 21.084], [6.704, 4.956, 25.527], [3.706, 2.467, 18.758], [0.424, 7.656, 23.807], [5.552, 9.997, 24.493], [3.128, 8.602, 20.274], [4.593, 7.283, 19.489], [7.465, 2.821, 23.594], [6.259, 6.264, 22.819], [7.486, 8.34, 17.201], [3.895, 5.145, 20.789], [2.043, 2.618, 23.428], [5.337, 4.908, 18.245], [2.796, 0.69, 23.256], [6.117, 8.025, 24.664], [9.781, 8.428, 18.807], [8.203, 8.341, 20.101], [1.972, 5.058, 18.12], [6.437, 0.41, 22.876], [4.677, 4.242, 23.53], [2.187, 10.489, 19.192], [3.565, 6.686, 25.055], [2.954, 4.241, 22.289], [3.717, 0.159, 21.585], [0.374, 9.962, 19.712], [8.6, 9.412, 23.955], [9.944, 0.946, 23.399], [8.764, 8.663, 15.096], [8.956, 2.542, 25.633], [0.302, 9.788, 16.486], [1.892, 5.781, 23.021], [4.512, 1.432, 24.08], [0.501, 6.311, 18.457], [0.284, 6.636, 16.581], [8.234, 1.07, 24.514], [2.152, 7.588, 18.778], [10.271, 9.442, 22.706], [8.358, 4.197, 24.728], [10.247, 5.607, 20.716], [9.241, 10.089, 20.988], [6.488, 4.343, 20.943], [2.515, 7.813, 23.811], [1.51, 9.745, 23.56], [5.447, 3.208, 19.365], [3.639, 6.168, 18.032], [0.455, 8.131, 15.198], [7.66, 3.409, 18.85], [4.759, 7.334, 14.167], [6.119, 9.03, 14.851], [8.144, 8.557, 11.762], [4.008, 6.85, 16.273], [5.462, 0.391, 13.618], [7.305, 10.043, 19.418], [3.645, 10.181, 16.788], [0.236, 2.94, 16.422], [3.074, 6.186, 13.4], [9.683, 0.751, 18.536], [5.962, 6.503, 12.37], [6.852, 6.588, 15.32], [5.286, 3.942, 13.701], [7.264, 5.317, 17.156]]}, "structure_after_r2SCAN": {"cell_angstrom": [10.5, 10.5, 31.0], "elements": "Si O O Si Si Si Si O O Si Si O Si O O O O O O Si O O Si O O O O Si O Si O Si O O O O O O Si O O O Si O Si O Si Si O Si O Si Si O O Si O O O O O O O Si O Si O O O O O O O O O O Hf O O O O O O Hf Hf O Hf Hf Hf Hf O Hf O O Hf Hf Hf O O O O O O Hf Hf O O O O O O O Hf O O Hf O O O O O Hf O Hf O O O O O O O Hf O Hf O Hf Hf O O O Hf O Hf Hf Gd O Gd O Cs O Gd O Cs Cs O O O O Cs Gd", "tags": "1110011111001010100011011001101010001010101110000111001010011011011101011112112112111111121112112111212211211121221112212111221212211211211122111111111111111111", "positions_angstrom": [[1.6, 8.991, 12.673], [3.305, 3.067, 10.872], [4.365, 7.479, 10.446], [3.596, 3.694, 6.707], [5.059, 10.08, 8.527], [8.251, 2.444, 12.2], [7.118, 8.441, 15.691], [2.306, 9.121, 14.098], [1.443, 2.822, 12.918], [1.615, 6.137, 12.751], [6.963, 6.134, 8.294], [6.933, 4.547, 8.585], [0.081, 0.528, 11.174], [4.485, 0.013, 5.316], [7.0, 1.712, 12.827], [4.47, 0.942, 7.83], [0.329, 9.994, 12.418], [0.477, 1.61, 7.974], [4.698, 9.013, 7.379], [1.615, 8.083, 7.166], [6.058, 2.098, 18.12], [10.306, 5.904, 9.413], [4.222, 6.594, 6.66], [10.332, 4.034, 11.236], [7.803, 3.453, 10.975], [10.227, 4.294, 7.316], [6.672, 10.283, 8.693], [4.062, 8.908, 11.117], [5.363, 1.78, 15.513], [5.058, 1.201, 6.313], [9.311, 1.38, 11.607], [3.952, 9.093, 5.915], [10.075, 10.338, 9.802], [4.401, 7.62, 5.379], [2.312, 8.982, 5.956], [0.42, 6.954, 7.093], [0.556, 5.14, 13.532], [8.428, 6.353, 7.592], [4.411, 3.59, 9.823], [5.656, 6.439, 7.402], [1.486, 1.257, 10.902], [4.059, 3.789, 8.254], [2.511, 2.07, 11.886], [3.545, 1.288, 12.784], [7.147, 3.219, 9.505], [4.502, 2.638, 5.863], [7.608, 0.792, 7.794], [0.862, 3.185, 7.791], [8.03, 2.126, 8.666], [5.528, 6.427, 10.856], [2.457, 8.978, 11.327], [0.751, 4.872, 10.229], [9.959, 5.845, 7.832], [2.048, 3.235, 6.691], [4.932, 4.977, 10.46], [10.395, 0.1, 8.228], [6.774, 6.803, 9.776], [1.39, 3.783, 9.218], [3.802, 5.15, 6.058], [4.412, 9.991, 9.972], [0.757, 7.554, 12.807], [8.996, 0.065, 7.365], [9.038, 5.607, 18.407], [6.529, 2.239, 16.527], [0.916, 9.347, 7.966], [0.124, 3.762, 12.798], [5.684, 2.576, 9.81], [4.84, 9.15, 12.495], [6.688, 1.162, 6.478], [1.765, 5.692, 11.177], [2.917, 7.122, 7.574], [9.185, 3.237, 13.333], [3.424, 8.235, 22.144], [1.428, 3.726, 20.984], [7.81, 1.207, 16.419], [6.568, 0.822, 25.704], [8.3, 5.072, 20.222], [6.195, 2.127, 20.768], [8.498, 6.599, 24.064], [6.399, 8.894, 21.563], [4.379, 10.166, 19.544], [9.762, 4.558, 23.323], [6.983, 3.772, 16.195], [7.879, 1.93, 19.544], [8.822, 10.179, 17.133], [7.204, 6.871, 19.93], [2.527, 2.091, 20.279], [5.351, 6.624, 20.962], [-0.023, 2.926, 22.291], [5.096, 6.399, 24.574], [8.912, 8.118, 21.919], [5.423, 2.94, 22.8], [0.855, 1.28, 21.392], [3.408, 9.99, 24.532], [5.605, 10.66, 20.902], [10.178, 6.504, 22.756], [7.434, 8.177, 23.358], [3.954, 3.06, 21.428], [8.986, 3.144, 20.838], [0.907, 9.104, 21.131], [6.48, 5.4, 25.548], [3.498, 2.881, 18.809], [0.2, 8.1, 23.828], [5.328, 10.441, 24.514], [2.92, 9.022, 20.327], [4.382, 7.694, 19.559], [7.242, 3.265, 23.614], [6.045, 6.703, 22.846], [7.371, 8.645, 17.297], [3.693, 5.544, 20.826], [1.82, 3.062, 23.449], [5.113, 5.295, 18.344], [2.572, 1.134, 23.277], [5.894, 8.469, 24.684], [9.584, 8.863, 18.888], [7.988, 8.756, 20.151], [1.724, 5.461, 18.21], [6.213, 0.854, 22.897], [4.454, 4.686, 23.551], [1.964, 10.919, 19.235], [3.341, 7.13, 25.076], [2.728, 4.677, 22.325], [3.472, 0.561, 21.608], [0.166, 10.415, 19.806], [8.376, 9.856, 23.975], [9.72, 1.39, 23.419], [8.572, 8.985, 15.142], [8.733, 2.986, 25.654], [0.13, 10.179, 16.478], [1.669, 6.225, 23.042], [4.288, 1.876, 24.1], [0.28, 6.718, 18.57], [0.019, 7.057, 16.69], [8.01, 1.514, 24.535], [1.944, 7.966, 18.869], [10.042, 9.883, 22.765], [8.134, 4.641, 24.749], [10.018, 6.056, 20.764], [9.02, 10.513, 21.042], [6.262, 4.731, 21.02], [2.291, 8.257, 23.832], [1.287, 10.189, 23.58], [5.235, 3.596, 19.434], [3.416, 6.534, 18.154], [0.294, 8.474, 15.229], [7.408, 3.823, 18.927], [4.609, 7.526, 14.273], [5.904, 9.297, 15.019], [8.165, 8.483, 11.873], [3.795, 7.162, 16.38], [5.4, 0.561, 13.689], [7.091, 10.452, 19.482], [3.43, 10.518, 16.824], [0.103, 3.377, 16.534], [3.023, 6.254, 13.429], [9.456, 1.129, 18.579], [5.942, 6.567, 12.38], [6.706, 6.893, 15.382], [5.189, 4.107, 13.703], [7.074, 5.638, 17.248]]}, "run_times": ["melt and quench of 2 cells with the learned potential PET-MAD, 64 runs (160 atoms): 2,176 to 5,678 s each on 4 vCPUs (AMD EPYC, Intel Xeon).", "r²SCAN relaxation in VASP, 126 runs (160 atoms): 1,190 to 7,216 s each on 16 vCPUs (AMD EPYC, Intel Xeon).", "HSE06 single point in VASP, 4 runs (160 atoms): 1,273 to 1,780 s each on 16 vCPUs (AMD EPYC, Intel Xeon)."]}